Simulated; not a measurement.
{"formula": "AcBrClF", "space_group": "R3m", "property": "phonon spectrum", "method": {"name": "harmonic phonons by finite displacements in r²SCAN+rVV10", "program": "The DFT code for the forces and phonopy 4.13 for the interpolation, with our own scripts for the force constants and sums", "known_error": "In our tests of r²SCAN on insulators without moments, the highest optical frequency at Γ, without any longitudinal shift, was typically 1.3% from the measured one (91 crystals) and the entropy at 298 K 1.2% (62), with nine in ten within about 6 and 4%, but one soft polar mode was 30% too low."}, "notes": ["The force constants are from frozen waves at 8 distinct wavevectors, on a superlattice that is at least 16 Å across.", "The LO–TO splitting is from Born charges and ε∞ found by perturbation theory with r²SCAN.", "The optical frequencies at Γ are without the shift of the longitudinal modes.", "The sums over the modes are given whether or not the crystal survives to each temperature, and leave out anharmonicity and thermal expansion.", "An instability between the calculated wavevectors could be missed, as could a weak one to a uniform strain.", "The Debye temperature is that of a Debye spectrum with the same mean frequency, and can lie far from the usual one, which rests on the sound waves.", "The dispersion's lines are in the reciprocal axes of the conventional cell, and run from Γ up to the wave that doubles the primitive cell. A point with * is interpolated, which is least sure for the lowest branches, and can make a real mode imaginary. At ζ = 0 the longitudinal modes have their shift for that direction.", "Wavevectors q are in the reciprocal axes of the conventional cell.", "The vibrations are calculated without spin–orbit coupling, which can shift them with such heavy atoms.", "The remaining notes are on the crystal's structure and ground state.", "The gap of a halide in r²SCAN+rVV10 is typically 25 to 35% too narrow, by our tests."], "values": {"has_imaginary_modes": false, "highest_frequency_cm-1": 360, "optical_frequencies_at_gamma_cm-1": [97, 97, 139, 149, 149, 198, 205, 306, 306], "highest_longitudinal_frequency_at_gamma_cm-1": 360, "frequencies_at_zone_boundary_cm-1": {"q = (0, 0, 3/2)": [21, 21, 32, 94, 94, 148, 149, 149, 205, 227, 306, 306], "q = (1/2, 0, 1/2)": [32, 75, 88, 90, 112, 144, 145, 146, 192, 218, 298, 342], "q = (0, 1/2, 1)": [38, 76, 89, 91, 120, 133, 145, 151, 190, 218, 298, 339]}, "dispersion_cm-1": {"(ζ, 0, 0)": {"ζ = 0": [0, 0, 0, 97, 107, 139, 149, 191, 198, 205, 306, 360], "ζ = 3/8*": [34, 66, 91, 93, 115, 130, 147, 153, 195, 216, 299, 344], "ζ = 3/4": [17, 49, 83, 95, 106, 136, 147, 163, 196, 214, 302, 339], "ζ = 9/8*": [25, 32, 49, 95, 101, 140, 149, 163, 205, 217, 305, 324], "ζ = 3/2": [38, 76, 89, 91, 120, 133, 145, 151, 190, 218, 298, 339]}, "(ζ, ζ, 0)": {"ζ = 0": [0, 0, 0, 97, 107, 139, 149, 191, 198, 205, 306, 360], "ζ = 1/6*": [28, 59, 89, 96, 112, 126, 146, 161, 197, 213, 302, 348], "ζ = 1/4": [39, 80, 90, 100, 118, 129, 136, 150, 191, 218, 299, 340], "ζ = 1/3*": [45, 73, 96, 110, 123, 124, 131, 147, 187, 220, 298, 337], "ζ = 1/2": [38, 76, 89, 91, 120, 133, 145, 151, 190, 218, 298, 339]}, "(0, 0, ζ)": {"ζ = 0": [0, 0, 0, 97, 97, 149, 149, 152, 205, 227, 306, 306], "ζ = 3/8*": [8, 8, 12, 96, 96, 149, 149, 151, 205, 227, 306, 306], "ζ = 3/4*": [14, 14, 22, 95, 95, 149, 149, 150, 205, 227, 306, 306], "ζ = 9/8*": [19, 19, 29, 95, 95, 148, 149, 149, 205, 227, 306, 306], "ζ = 3/2": [21, 21, 32, 94, 94, 148, 149, 149, 205, 227, 306, 306]}}, "density_of_states": {"bin_width_cm-1": 20, "percent_of_modes": [1, 8, 3, 6, 15, 9, 10, 13, 2, 7, 9, 0, 0, 0, 4, 4, 4, 4]}, "mean_frequency_cm-1": 156, "mean_frequency_by_element_cm-1": {"Ac": 93, "Br": 100, "Cl": 163, "F": 267}, "debye_temperature_of_the_mean_frequency_K": 299, "widest_gap_cm-1": 71, "branch_groups": [{"branches": 10, "range_cm-1": [0, 227], "kinetic_energy_percent": {"Br": 30, "Ac": 30, "Cl": 29, "F": 11}}, {"branches": 2, "range_cm-1": [298, 360], "kinetic_energy_percent": {"F": 93}}], "zero_point_energy_meV_per_atom": 28.9, "vibrational_free_energy_meV_per_atom": {"50 K": 28, "100 K": 22, "200 K": -1, "298 K": -35, "600 K": -182, "1000 K": -437}, "vibrational_entropy_J_per_K_mol_atoms": {"50 K": 6.0, "100 K": 15.0, "200 K": 28.6, "298 K": 37.7, "600 K": 54.6, "1000 K": 67.2}, "isochoric_heat_capacity_J_per_K_mol_atoms": {"50 K": 9.1, "100 K": 16.7, "200 K": 22.0, "298 K": 23.5, "600 K": 24.6, "1000 K": 24.8}, "isochoric_specific_heat_at_298_K_J_per_g_K": 0.26, "mean_on_site_force_constant_N_per_m": {"Ac": 156, "Br": 54, "Cl": 60, "F": 86}, "rms_displacement_along_one_axis_at_298_K_Å": {"Ac": 0.122, "Br": 0.144, "Cl": 0.141, "F": 0.143}, "rms_displacement_along_one_axis_at_0_K_Å": {"Ac": 0.035, "Br": 0.051, "Cl": 0.059, "F": 0.065}, "rms_displacement_by_axis_at_298_K_Å": {"Ac": {"c": 0.176, "perpendicular to c": 0.082}, "Br": {"c": 0.144, "perpendicular to c": 0.144}, "Cl": {"c": 0.141, "perpendicular to c": 0.141}, "F": {"c": 0.207, "perpendicular to c": 0.096}}}, "structure": {"cell": {"a": 4.347, "c": 19.755}, "sites": [["Ac", "3a", 0, 0, 0], ["Br", "3a", 0, 0, 0.231], ["Cl", "3a", 0, 0, 0.4215], ["F", "3a", 0, 0, 0.6664]], "relaxed_in": "r²SCAN+rVV10", "starting_structure": "a calculated one from the Alexandria database"}, "ground_state": {"method": "r²SCAN+rVV10", "program": "dft", "energy_above_hull_meV_per_atom": 30, "magnetic_order": "none"}, "notes_on_the_results": {"notes": ["The zone's boundary is listed only where a wave doubles the cell. The softest mode there has 67% of its kinetic energy on Ac and 19% on Br, and moves the atoms mostly perpendicular to c."]}, "run_times": {"this_property": ["r²SCAN+rVV10 single point, 29 runs: from 57 s (4 atoms, 128 k-points) to 6.6 min (8 atoms, 64 k-points) on 4 vCPUs (Intel Xeon), summing to 2.0 h.", "r²SCAN+rVV10 single point, 28 runs (16 atoms, 32 k-points): 78 s to 3.9 min each on 16 vCPUs, summing to 67 min.", "r²SCAN DFPT permittivity and Born charges with their ground state (4 atoms, 108 k-points, 144-point k-mesh for the field's response in a reduced basis, 400-point k-mesh for the sum of the electric susceptibility): 2.5 min on 4 vCPUs (Intel Xeon).", "phonopy, phonon spectrum and thermal properties from given force constants (4 atoms): 3 s on 4 vCPUs (AMD EPYC).", "phonopy, phonon density of states from given force constants (4 atoms): 3 s on 4 vCPUs (AMD EPYC).", "phonopy, phonon dispersion from given force constants (4 atoms): 2 s on 4 vCPUs (AMD EPYC).", "Together these used 26 vCPU-hours."]}}